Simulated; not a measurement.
{"formula": "Mg2NbRh2", "space_group": "Cmmm", "property": "orbital make-up of the electronic states", "method": {"name": "r²SCAN, with Löwdin's projections of the states", "program": "our DFT code", "known_error": "In our tests on 61 crystals, our DFT code and VASP agreed within 0.05 eV on a centre and 1 point on a share nine times in ten, but another choice of orbitals often changes a share by 10 to 60% of itself, and typically moves a centre by 0.1 eV, or by 0.3 for an early metal's d and 0.7 for a metal's p."}, "notes": ["Our DFT code projects the states on free atoms' orbitals, made orthogonal by Löwdin's method, and our own script averages over energy, so counts and shares are approximate.", "A shell's centre is the mean energy of the middle 80% of its filled states, over all its element's atoms, and its marks are the means around their 10% and 90% points. Its count includes its share of the bonds, so a formally empty shell has one too.", "Energies are from the Fermi level, and states are counted down to −12 eV, or −17 for Nb 4d. A shell may have gaps between its marks, so its centre is a mean and needn't be a level. Weight in a distant band can pull a mark far out, and the centre too.", "Densities of states are of both spins, and are converged to about 5%, except beside narrow peaks and in dips. Those at the Fermi level are averaged over about 0.1 eV, so beside a steep edge they take in its tail.", "The rest of the states lies in shells that aren't named, such as most elements' outer s, or in no orbital, as between the atoms. Most metals' empty p shells aren't projected on, so their neighbours' counts and shares take in part of that weight."], "values": {"filled_shells": {"Nb 4d": {"electrons_per_atom": 4.1, "centre_eV": -2.97, "lower_mark_eV": -4.9, "upper_mark_eV": -0.3}, "Rh 4d": {"electrons_per_atom": 8.5, "centre_eV": -2.92, "lower_mark_eV": -4.5, "upper_mark_eV": -1.4}}, "states_at_the_fermi_level_per_eV_per_atom": 0.59, "mean_states_per_eV_per_atom_in_ranges_from_the_fermi_level": {"−1.5 to 0 eV": 0.55, "−0.3 to 0 eV": 0.6, "0 to 0.3 eV": 0.6, "0 to 1.5 eV": 0.62}, "shares_at_the_fermi_level_percent": {"Nb 4d": 47, "Rh 4d": 30, "the rest": 22}, "states_at_the_fermi_level_per_eV_per_atom_of_its_element": {"Nb 4d": 1.38, "Rh 4d": 0.44}}, "structure": {"cell": {"a": 3.031, "b": 19.268, "c": 3.001}, "sites": [["Mg", "4i", 0, 0.1745, 0], ["Nb", "2a", 0, 0, 0], ["Rh", "4j", 0, 0.4129, 0.5]], "relaxed_in": "r²SCAN", "starting_structure": "a calculated one from the Alexandria database"}, "ground_state": {"method": "r²SCAN", "program": "our DFT code", "energy_above_hull_meV_per_atom": 95, "magnetic_order": "none"}, "notes_on_the_results": {"notes": ["Within 1.5 eV of the Fermi level the density of states, per eV and atom and averaged over about 0.1 eV, is highest (0.96) at the lower end of that range. Within 1.5 eV of the Fermi level it is lowest (0.41) at −0.90 eV."]}, "run_times": {"this_property": ["Our DFT code, r²SCAN single point with density of states (5 atoms, 12×12×12 k-mesh, 22×22×22 k-mesh for the density of states): 30 s on 16 vCPUs (AMD EPYC)."]}}